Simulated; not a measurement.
{"formula": "AgInS2", "space_group": "Pmn2_1", "property": "dielectric response", "method": {"name": "r²SCAN perturbation theory for the field, and r²SCAN+rVV10 finite displacements for the vibrations, at 0 K", "program": "dft", "known_error": "In our tests against measurements, in r²SCAN, electronic permittivities were typically 5% off (81 crystals)."}, "notes": ["HSE06, or a U, can also open a gap in a crystal that is really a metal, and an insulator's response then doesn't apply to it.", "The remaining notes are on the crystal's structure and ground state.", "r²SCAN+rVV10 puts Cu's and Ag's filled d levels too high, so such a compound's gap is typically 0.6 to 1.1 eV too narrow, and can close."], "values": {"static_permittivity": null, "electronic_permittivity": null, "ionic_permittivity": null, "refractive_index": null, "principal_refractive_indices": null, "birefringence": null, "reflectance_below_the_gap": null, "electronic_polarisability_Å3_per_formula_unit": null, "static_permittivity_tensor": null, "electronic_permittivity_tensor": null, "born_charges_e": null, "infrared_active_frequencies_cm-1": null, "permittivity_that_each_adds": null, "other_optical_frequencies_cm-1": null, "highest_polar_longitudinal_frequency_cm-1": null}, "structure": {"cell": {"a": 4.116, "b": 8.256, "c": 5.773}, "sites": [["Ag", "2a", 0, 0.1149, 0], ["In", "2a", 0, 0.637, 0.0241], ["S", "2a", 0, 0.3791, 0.2643], ["S", "2a", 0, 0.8731, 0.2579]], "relaxed_in": "r²SCAN+rVV10", "starting_structure": "a calculated one from the Alexandria database"}, "ground_state": {"method": "r²SCAN+rVV10", "program": "dft", "energy_above_hull_meV_per_atom": 84, "magnetic_order": "none"}, "notes_on_the_results": {"notes": ["No permittivity is given. In r²SCAN+rVV10 the crystal has no gap, so it screens a steady field completely.", "The crystal has no gap in r²SCAN+rVV10, and a separate run found one of 0.15 eV in HSE06.", "The remaining notes are on the crystal's structure and ground state.", "The crystal lies 84 meV per atom above another structure of this formula, a measured one (COD 1509402) in space group I-42d."]}}